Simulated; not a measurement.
{"fragment": "Mo(CH2CHCH2)Cp(CO)2", "formula": "MoC10H10O2", "covered_by": "O*, 8 in the cell, or 4.6 a nm²", "abbreviations": {"Cp": "cyclopentadienyl, C5H5"}, "face": "Mo(110)", "about": "Part of a network of reactions for the thermal atomic layer deposition of Mo on itself. The slab was cut from the crystal at rev-vdW-DF2's lattice (a = 3.149 Å), and is 6.7 Å thick, with its lowest 50% of atoms held. In rev-vdW-DF2's tests of this slab with Cl, CO and an adatom, a finer k-mesh than the energies' moved an energy of adsorption by up to 0.03 eV (1.5%), a wider cell (where the site was the same) by 0.02 eV (0.8%), and more held layers by 0.02 eV (0.9%), where the percentages are of those energies' mean size. ", "method": "Plane-wave PAW DFT in our DFT code. rev-vdW-DF2 made the structures and vibrations, from starts that learned potentials proposed, and r²SCAN+rVV10, optB88-vdW and RPBE are single points on those structures. optB88-vdW is close kin to rev-vdW-DF2, so their agreement shows little. RPBE has no dispersion, so it binds large fragments too weakly, to the slab and to each other. A star marks what is adsorbed. Energies are electronic, with no zero-point energy unless they say so. PET-MAD ran with D3 dispersion. The slab is Mo100, with its lowest 50 atoms held, in a cell of 1.75 nm² by 25 Å, with a dipole correction. Its k-mesh is 2×2 shifted for structures and 3×3 for energies, which are extrapolated from a Gaussian smearing of 0.2 eV. Each energy had a search for lower electronic states. rev-vdW-DF2's also tested for a magnet, and the other methods have spin only where it found one. In a bond or a structure the slab's atoms are marked (s) and the layer's (l), and z is from the slab's highest atom under the layer alone. Atoms count as bonded within 1.22 times the sum of their covalent radii plus 0.1 Å, and hollows of different stacking aren't told apart. Wavenumbers are with the slab held still, so by the reduced mass the stretch of a bond to one of its atoms is too low, by up to about half where that atom is much the lighter. The layer is held still too, so the stretch of a heavy atom's bond to one of its light atoms can be several times too low. The layer's copies are spectators, and whatever the equation names is added to them. Every structure has that same count, which stay whole on the slab but are arranged anew, and its energy is taken against the layer alone, as its own search arranged it, which needn't be the lowest way. What is added can squeeze the spectators into the rest of a small cell, which can cost more than on a wide face at this coverage. Only a metal atom that is added, bare or in a complex, may bond to spectators, and not if one of its ligands is their like. Any other bond to one counts as another species, and so as another step. Whether such a layer would form, or last at a process's temperature, isn't tested here.", "the_layer_alone_in_rev-vdW-DF2": {"copies_by_their_bonds": {"O to 3 Mo": 8}}, "known_errors": ["Against 9 binding energies of H, O and small molecules on Ru, Rh and Ir, derived from measurements, the mean absolute error was 0.33 eV (29% of the mean size) in rev-vdW-DF2, 0.49 (43%) in r²SCAN+rVV10, 0.33 (29%) in optB88-vdW and 0.29 (25%) in RPBE. In rev-vdW-DF2, all of them were too strong. RPBE's error is mostly that of NH₃ and two alkanes, which it binds too weakly or not at all. In rev-vdW-DF2, 7 differences between them of over 0.2 eV (0.61 on average) were 25% off, and 100% had the right sign. So rev-vdW-DF2 missed our pass mark (0.2 eV and 25%, with differences under 50% off and 85% right in sign). Trends between faces are barely tested. No measured case had a halogen, a precursor or a large ligand, or was on Mo or a compound.", "In all 26 whole reactions that were checked against tabulated enthalpies (of metal halides, carbonyls and RuO₄), all four methods put the way from the gaseous precursor to the film too far uphill, by a mean 1.6 to 1.9 eV a molecule (47% to 57% of the mean size). Their spread doesn't show this error, and how it's shared among the steps is unknown.", "That check is of clean faces. Among spectators only two values were checked, water's binding among O on Ru and CO's barrier to burning among O on Rh (with 0.44 of a layer, against the measured 0.5), and the mean absolute error was 0.18 eV (20% of the mean size) in rev-vdW-DF2, 0.33 (37%) in r²SCAN+rVV10, 0.18 (21%) in optB88-vdW and 0.27 (30%) in RPBE. These are too few for a pass.", "A lower arrangement may exist. A fragment that is no step's reactant has seldom had such a start.", "Of 161 random states and tops on covered faces, a search twice as long from another seed found one lower by over 0.1 eV for 29 (18%), by 1.12 eV at most, and only a higher one for 25. It found one for 1 of the 2 that had none.", "In 14 random cases with no spin in the narrower cells, VASP's r²SCAN+rVV10 gave the saddles' heights over their two ends within 0.008 eV of this program's on average (1.0% of their mean size), and 0.04 eV at worst."], "search": "The learned potential PET-MAD relaxed 56 starts, and then 32 changes to the lowest. The starts brought the free molecule down onto the layer or into a hole in it, or took its poses from the clean face, so a lower form may lie behind a barrier. Some were set aside, as it broke up (2 starts). Another learned potential relaxed the lowest again. DFT relaxed 5 of the proposed structures. The given state is from one that was taken from the path of a step.", "reaction": "Mo(CH2CHCH2)Cp(CO)2(g) → Mo(CH2CHCH2)Cp(CO)2*", "its_energy_eV": {"covered": {"rev-vdW-DF2": -4.78, "r²SCAN+rVV10": -5.41, "optB88-vdW": -4.46, "RPBE": -1.75, "range": "3.66 eV, 89% of their mean size (0.95 eV without RPBE)", "signs": "agree"}, "clean": {"rev-vdW-DF2": -5.17, "r²SCAN+rVV10": -5.74, "optB88-vdW": -4.85, "RPBE": -2.33}}, "rise_from_the_clean_face_eV": {"rev-vdW-DF2": 0.4, "r²SCAN+rVV10": 0.34, "optB88-vdW": 0.4, "RPBE": 0.58, "range": "0.24 eV, 56% of their mean size (0.06 eV without RPBE)", "signs": "agree"}, "in_rev-vdW-DF2": {"bonded": "Mo to 4 Mo; C to 2 Mo; C to 1 Mo; C to 3 Mo (×3); O to 2 Mo (×2)", "bonded_on_the_clean_face": "Mo to 4 Mo; C to 3 Mo (×3); H to 1 Mo; C to 1 Mo; C to 2 Mo; O to 1 Mo; O to 2 Mo", "bonds_to_the_slab_Å": {"Mo1–Mo(s)": [2.65, 3.05, 3.19, 3.25], "C2–Mo(s)": [2.3, 2.44], "C5–Mo(s)": [2.19], "C7–Mo(s)": [2.35, 2.37, 2.62], "C20–Mo(s)": [2.09, 2.27, 2.35], "O21–Mo(s)": [2.12, 2.33], "C22–Mo(s)": [2.1, 2.24, 2.38], "O23–Mo(s)": [2.13, 2.4]}, "own_bonds_Å": {"Mo1–C5": 2.51, "C2–C5": 1.49, "C5–C7": 1.52, "Mo1–C10": 2.38, "Mo1–C12": 2.35, "C10–C12": 1.42, "Mo1–C14": 2.34, "C12–C14": 1.43, "Mo1–C16": 2.38, "C14–C16": 1.43, "Mo1–C18": 2.4, "C10–C18": 1.44, "C16–C18": 1.41, "Mo1–C20": 2.09, "C20–O21": 1.36, "Mo1–C22": 2.09, "C22–O23": 1.37}, "bader_charge_e": -2.65, "bader_charges_e": {"Mo1": 1.17, "C2": -0.37, "C5": -0.34, "C7": -0.41, "C10": -0.14, "C12": -0.1, "C14": -0.12, "C16": -0.09, "C18": -0.13, "C20": -0.27, "O21": -1.05, "C22": -0.27, "O23": -1.06}, "work_function_eV": {"the_layer_alone": 5.01, "with_it": 4.22}, "wavenumbers_cm-1": "43 78 88 132 143 159 176 194 212 225 254 287 302 317 332 336 345 360 367 382 411 417 446 460 537 574 582 595 600 645 686 800 819 821 828 836 891 918 929 954 977 997 1008 1009 1038 1042 1056 1059 1062 1115 1134 1163 1252 1334 1351 1355 1358 1415 1427 2686 2718 2970 2984 3040 3128 3135 3141 3154 3161", "to_the_nearest_spectators_Å": ["H9–O(l) 2.42", "H8–O(l) 2.60", "O21–O(l) 2.69"], "structure_Å": "Mo1 0.00 0.00 2.25; C2 -0.32 -3.23 1.92; H3 -0.73 -4.26 2.15; H4 0.66 -3.10 2.39; C5 -1.28 -2.15 2.28; H6 -1.27 -1.83 3.33; C7 -2.69 -2.48 1.82; H8 -2.90 -3.55 2.09; H9 -3.44 -1.86 2.33; C10 0.50 -0.61 4.49; H11 0.68 -1.64 4.78; C12 1.49 0.31 4.04; H13 2.54 0.10 3.92; C14 0.85 1.56 3.78; H15 1.32 2.46 3.40; C16 -0.54 1.41 4.08; H17 -1.30 2.19 3.97; C18 -0.76 0.09 4.52; H19 -1.72 -0.33 4.82; C20 -0.83 1.69 1.33; O21 -1.18 2.95 1.70; C22 1.89 -0.27 1.38; O23 3.22 -0.30 1.71; Mo(s) -1.19 -1.83 0.12; Mo(s) -2.01 0.75 -0.12; Mo(s) 1.46 -1.69 -0.12; Mo(s) 0.75 0.95 -0.12; Mo(s) -0.15 -4.31 -0.10; Mo(s) -2.98 -4.28 -0.06; Mo(s) -3.86 -1.78 -0.13; Mo(s) -0.11 3.42 -0.07; Mo(s) -2.86 3.44 0.15; Mo(s) 3.38 0.88 -0.06; Mo(s) 4.36 -1.63 0.08; O(l) -5.22 -0.75 1.12; O(l) -3.23 -5.94 1.12; O(l) -2.56 5.21 1.17"}, "doubts": ["Some of these results are doubtful; see the notes after them."], "notes_on_the_results": {"doubts": ["On PET-MAD 19 of 112 starts of Mo(CH2CHCH2)Cp(CO)2* on the clean face broke up, so it may split as it lands. Its state is only the lowest that stayed whole."]}, "run_times": ["a search for a fragment's layers with the learned potential PET-MAD (137 atoms): 3,365 s on 16 vCPUs (AMD EPYC).", "anneals by molecular dynamics, and relaxations with a learned potential, and not DFT (108 atoms): 168 s on one shared H100.", "relaxations with a learned potential, and not DFT, 2 runs (108 to 131 atoms): 2 to 3 s each on one shared H100.", "rev-vdW-DF2 relaxation of a slab in our DFT code, 9 runs (108 to 131 atoms): 84 to 1,205 s each on 16 vCPUs (AMD EPYC).", "rev-vdW-DF2 single point on a slab in our DFT code, with a search for lower electronic states, 5 runs (108 to 131 atoms): 52 to 596 s each on 16 vCPUs (AMD EPYC).", "a search for a fragment's poses with the learned potential PET-MAD (123 atoms): 1,533 s on 16 vCPUs (AMD EPYC).", "a search for a fragment's poses among spectators with the learned potential PET-MAD, 2 runs (131 atoms): 1,388 to 1,459 s each on 16 vCPUs (AMD EPYC).", "r²SCAN+rVV10 single point on a slab in our DFT code, with a search for lower electronic states, 4 runs (108 to 131 atoms): 346 to 554 s each on 16 vCPUs (AMD EPYC).", "optB88-vdW single point on a slab in our DFT code, with a search for lower electronic states, 4 runs (108 to 131 atoms): 77 to 192 s each on 16 vCPUs (AMD EPYC).", "RPBE single point on a slab in our DFT code, with a search for lower electronic states, 4 runs (108 to 131 atoms): 84 to 161 s each on 16 vCPUs (AMD EPYC).", "rev-vdW-DF2 force constants of an adsorbate by finite differences in our DFT code, 4 runs (131 atoms): 990 to 1,848 s each on 16 vCPUs (AMD EPYC, Intel Xeon).", "rev-vdW-DF2 relaxation with a molecule's height held in our DFT code, with the learned potential PET-MAD choosing the steps, 2 runs (131 atoms): 986 to 1,410 s each on 16 vCPUs (AMD EPYC).", "a run of our DFT code that needed more memory, 2 runs (108 to 131 atoms): 223 to 374 s each on 16 vCPUs (AMD EPYC).", "rev-vdW-DF2 single point on a slab in our DFT code, with a search for lower electronic states, 2 runs (108 to 131 atoms): 267 to 395 s each on 32 vCPUs (AMD EPYC)."]}